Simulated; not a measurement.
{"formula": "ZnTe", "space_group": "R-3m", "property": "band gap", "method": {"name": "HSE06, without phonons or spin–orbit coupling, but for the values that name the coupling", "program": "dft", "known_error": "In our tests on 150 semiconductors to which it gave 1 to 4 eV, HSE06 missed the measured gap by 0.3 eV on average, and was up to about 1 eV too narrow in ionic ones."}, "notes": ["The change that spin–orbit coupling makes to the gap is from HSE06 made self-consistent with it.", "In our tests on 16 gaps under 4 eV, HSE06 with the coupling was 0.2 eV narrower than measured on average, and it can be 1 eV narrower in an ionic crystal."], "structure": {"cell": {"a": 4.277, "c": 21.148}, "sites": [["Zn", "6c", 0, 0, 0.1233], ["Te", "6c", 0, 0, 0.2548]], "relaxed_in": "r²SCAN+rVV10", "starting_structure": "a calculated one from the Alexandria database"}, "values": {"band_gap_eV": 1.75, "gap_type": "direct", "valence_top_at": "Γ", "conduction_bottom_at": "Γ", "least_direct_gap_eV": 1.75, "band_gap_with_spin_orbit_eV": 1.46, "least_direct_gap_with_spin_orbit_eV": 1.46}, "measured": ["Measured on ZnTe (F-43m): band gap 2.26 eV (bulk).", "Measured on ZnTe (F-43m): band gap 2.3 eV (300 K).", "Measured on ZnTe (zinc blende, F-43m): band gap 2.25 eV.", "Measured on ZnTe (F-43m): band gap 2.39 eV (2 K).", "Measured on ZnTe (phase not stated): band gap 2.25 eV (direct, mainly room-temperature values).", "Measured on ZnTe (F-43m): band gap 2.28 eV (298 K)."], "ground_state": {"method": "r²SCAN+rVV10", "program": "dft", "energy_above_hull_meV_per_atom": 105, "band_gap_eV": 1.25, "band_gap_with_spin_orbit_eV": 1.0, "magnetic_order": "none"}, "notes_on_the_results": {"notes": ["The remaining notes are on the crystal's structure and ground state.", "The crystal lies 105 meV per atom above another structure of this formula, a measured one (COD 1540181) in space group F-43m."]}, "run_times": {"this_property": ["HSE06 single point with band energies, 2 runs (4 atoms): 4 s (32 k-points, bands at 1 k-point) and 19 s (196 k-points, bands at 2 k-points) on 16 vCPUs (Intel Xeon).", "HSE06+SOC single point with band energies (4 atoms, 32 k-points, bands at 1 k-point): 20 s on 16 vCPUs (AMD EPYC).", "Together these used 11 vCPU-minutes."]}}